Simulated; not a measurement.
{"formula": "Zn3As2", "space_group": "P4_2/nmc", "property": "an insulator's quasiparticle gap, as photoemission measures it", "method": {"name": "G₀W₀, starting from the crystal as relaxed in r²SCAN", "program": "dft", "settings": {"start": "r²SCAN"}, "as_run": ["G₀W₀ from r²SCAN, by the DFT code, on the structure that r²SCAN relaxed in the DFT code, with the screening's full dependence on frequency and without spin–orbit coupling or phonons."], "by_quantity": ["band gap, least direct gap: G₀W₀ from r²SCAN"], "in_general": "One step of many-body perturbation theory corrects a starting functional's band edges for screened exchange and correlation. Excitons, phonons and spin–orbit coupling, which usually lower absorption edges, are left out. Started from r²SCAN it averaged 0.1 eV above 24 simple solids' measured gaps, and started from HSE06 0.3, scattering by 0.2. From r²SCAN, shallow filled d levels left gaps too narrow, by 1.4 eV in CuCl and 0.5 in ZnO, probably partly because our basis is incomplete. The DFT code calculates the quasiparticle levels. Our own scripts extrapolate them in plane waves and k-points, interpolate the corrections onto the crystal's denser bands, and for heavy atoms may estimate spin–orbit coupling from its effect in r²SCAN."}, "notes": ["G₀W₀ from r²SCAN, by the DFT code, on the structure that r²SCAN relaxed in the DFT code, with the screening's full dependence on frequency and without spin–orbit coupling or phonons."], "caution": "Some of these results are doubtful; see the notes after them.", "structure": {"origin_choice": 2, "cell": {"a": 8.316, "c": 11.736}, "sites": [["Zn", "8g", 0.25, 0.0302, 0.136], ["Zn", "8g", 0.25, 0.5029, 0.3951], ["Zn", "8g", 0.25, 0.5285, 0.8607], ["As", "4c", 0.75, 0.25, 0.0022], ["As", "4d", 0.25, 0.25, 0.4962], ["As", "8f", 0.002, 0.998, 0.25]], "relaxed_in": "r²SCAN", "starting_structure": "a calculated one from the Materials Project"}, "values": {"band_gap_by_G₀W₀_from_r²SCAN_in_eV": 0.57, "least_direct_gap_by_G₀W₀_from_r²SCAN_in_eV": 0.57, "excess_of_the_least_direct_gap_over_the_band_gap_by_G₀W₀_from_r²SCAN_in_eV": 0}, "notes_on_the_results": {"notes": ["Band gap by G₀W₀: 0.57 eV, direct, at Γ.", "In r²SCAN, G₀W₀'s two edge states lie 0.22 eV apart. With bare exact exchange in place of r²SCAN's exchange and correlation they would lie 5.3 eV apart, so screening takes back 4.8 eV. The quasiparticles' weights Z are 0.75 at the top and 0.76 at the bottom.", "Convergence: 8 k-points, with the screening and the empty bands cut off at 100 eV, give an unconverged 0.54 eV. Extrapolating the mesh, from 4 and 8 points, changes that by +0.02 eV. Extrapolating the basis, by runs with harder PAW files and cutoffs of up to 260 eV on a coarser mesh, and by a remainder that is fitted to higher cutoffs in small cells, changes it by +0.01 eV. The numerical error is about ±0.06 eV, mostly from the basis.", "So narrow a gap in r²SCAN screens too strongly, and one step of GW from it is unreliable. Spin–orbit coupling narrows r²SCAN's gap by 0.08 eV, and with its effect on each edge G₀W₀ would give about 0.49 eV."], "on_the_method": {"caveats": ["So narrow a gap in r²SCAN screens too strongly, and one step of GW from it is unreliable.", "The numerical error is about ±0.06 eV, mostly from the basis."], "uncertainty_of_the_calculation": {"band gap": "0.06 eV"}}}, "run_times": {"this_calculation": ["G₀W₀@r²SCAN quasiparticle energies with their ground state, 2 runs (40 atoms): 3.2 min (1 k-point, 2,343 bands, 105 eV screening cutoff) and 20 min (4 k-points, 2,107 bands, 100 eV screening cutoff) on 16 vCPUs.", "G₀W₀@r²SCAN quasiparticle energies with their ground state, 3 runs (40 atoms): from 8.6 min (1 k-point, 4,266 bands, 165 eV screening cutoff) to 86 min (1 k-point, 8,087 bands, 260 eV screening cutoff) on 60 vCPUs (AMD EPYC), summing to 1.8 h.", "G₀W₀@r²SCAN quasiparticle energies with their ground state (40 atoms, 1 k-point, 2,107 bands, 100 eV screening cutoff): 23 min on 4 vCPUs (AMD EPYC).", "r²SCAN single point with band energies, 2 runs (40 atoms, 36 k-points): 18 s (bands at 7 k-points) and 36 s (bands at 1 k-point) on 16 vCPUs.", "r²SCAN+SOC single point with band energies, 2 runs (40 atoms, 36 k-points): 12 min (bands at 7 k-points) and 55 min (with a search for the band edges over many further k-points) on 16 vCPUs (AMD EPYC).", "Together these used 134 vCPU-hours."]}}